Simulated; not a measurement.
{"series": "on hydroxylated wurtzite ZnO(10-10), with 3.0 terminal OH, 3.0 bridging OH and 3.0 H₂O per nm²: MCl₄ binds at O–H and loses Cl as HCl", "what_changes": "the central atom M", "about": "These values are gathered from the members' own records, and the series may have further members that aren't given here. A pair of members is compared in the methods that have both. The methods disagree on it if two put it in opposite orders, each by more than any stated margin, and it's otherwise too close to tell if one is within that margin. Signs are counted likewise. A percentage is null where the mean size is within the margin. Agreement between methods doesn't show that they're right.", "quantities": [{"quantity": "the barrier from the lowest earlier minimum on the surface to the saddle, in eV"}, {"quantity": "the largest rise on the whole way from the reactants to the products, any desorption included, in eV"}, {"quantity": "the saddle's energy from the gas, in eV"}, {"quantity": "the adsorption energy, in eV", "methods_and_checks": ["Plane-wave PAW DFT on slabs in the DFT code, with no zero-point terms. A learned potential proposed the structures, r²SCAN+rVV10 converged them, and any other method is a single point on those. This sort of step missed our check against measurements. Against 4 measured apparent activation energies, of silanes with silica's OH and of water with Al–CH₃, with zero-point terms added, r²SCAN+rVV10 was off by 0.27 eV on average (31% of their mean size), and too low in 2. On the same structures the error was 0.26 eV (30%) in HSE06-D3(BJ), 0.28 eV (33%) in rev-vdW-DF2, 0.48 eV (56%) in RPBE. Of 5 differences over 0.3 eV between those cases, r²SCAN+rVV10 had the right sign in 3, and was off by 0.45 eV (55%) on average. One reference was measured in supercritical CO₂, and one is our slope through two measured rates. No barrier of a metal precursor, or on a nitride, was checked. As a rough test of energies, one molecule's ligand exchanges in r²SCAN+rVV10 released this share of a whole cycle's measured heat, which includes the film's condensation: 72% for Al₂O₃. RPBE has no dispersion term, so can put a state that dispersion binds, as it does a large adsorbed molecule, far too high. The methods' agreement is therefore also counted without it."], "members": [{"member": "Si", "note": "Its own record lists a doubt. Its largest rise ends at a product far above its lowest. Its barrier is out of a deeper well, in which a ligand has passed to the surface.", "r²SCAN+rVV10": -0.76, "HSE06-D3(BJ)": -0.81, "rev-vdW-DF2": -0.5, "RPBE": 0.67, "ωB97M-V": -0.78}, {"member": "Ti", "note": "Its own record lists a doubt. In its adsorbed state a bond of the surface's own has already changed. ", "r²SCAN+rVV10": -1.62, "HSE06-D3(BJ)": -1.69, "rev-vdW-DF2": -1.17, "RPBE": 0.15, "ωB97M-V": -1.74}, {"member": "Zr", "note": "Its own record lists a doubt. In its adsorbed state a bond of the surface's own has already changed.", "r²SCAN+rVV10": -2.27, "HSE06-D3(BJ)": -2.35, "rev-vdW-DF2": -1.8, "RPBE": -0.38, "ωB97M-V": -2.49}], "agreement": {"margin": 0.03, "all methods but RPBE": {"on_each_member's_sign": {"agree": 3, "disagree": 0}, "on_each_pair's_order": {"agree": 3, "disagree": 0}}, "all methods": {"on_each_member's_sign": {"agree": 1, "disagree": 2}, "on_each_pair's_order": {"agree": 3, "disagree": 0}}, "HSE06-D3(BJ) against r²SCAN+rVV10": {"on_each_member's_sign": {"agree": 3, "disagree": 0}, "on_each_pair's_order": {"agree": 3, "disagree": 0}, "mean_difference": -0.0667, "mean_absolute_difference_as_percent_of_the_mean_size": 4.3, "mean_absolute_difference_in_changes_between_members_as_percent_of_their_mean_size": 2.0}, "rev-vdW-DF2 against r²SCAN+rVV10": {"on_each_member's_sign": {"agree": 3, "disagree": 0}, "on_each_pair's_order": {"agree": 3, "disagree": 0}, "mean_difference": 0.393, "mean_absolute_difference_as_percent_of_the_mean_size": 25.4, "mean_absolute_difference_in_changes_between_members_as_percent_of_their_mean_size": 13.9}, "ωB97M-V against r²SCAN+rVV10": {"on_each_member's_sign": {"agree": 3, "disagree": 0}, "on_each_pair's_order": {"agree": 3, "disagree": 0}, "mean_difference": -0.12, "mean_absolute_difference_as_percent_of_the_mean_size": 7.7, "mean_absolute_difference_in_changes_between_members_as_percent_of_their_mean_size": 13.2}, "RPBE against r²SCAN+rVV10": {"on_each_member's_sign": {"agree": 1, "disagree": 2}, "on_each_pair's_order": {"agree": 3, "disagree": 0}, "mean_difference": 1.7, "mean_absolute_difference_as_percent_of_the_mean_size": 109.5, "mean_absolute_difference_in_changes_between_members_as_percent_of_their_mean_size": 30.5}}}, {"quantity": "the reaction energy, in eV", "methods_and_checks": ["Plane-wave PAW DFT on slabs in the DFT code, with no zero-point terms. A learned potential proposed the structures, r²SCAN+rVV10 converged them, and any other method is a single point on those. This sort of step missed our check against measurements. Against 4 measured apparent activation energies, of silanes with silica's OH and of water with Al–CH₃, with zero-point terms added, r²SCAN+rVV10 was off by 0.27 eV on average (31% of their mean size), and too low in 2. On the same structures the error was 0.26 eV (30%) in HSE06-D3(BJ), 0.28 eV (33%) in rev-vdW-DF2, 0.48 eV (56%) in RPBE. Of 5 differences over 0.3 eV between those cases, r²SCAN+rVV10 had the right sign in 3, and was off by 0.45 eV (55%) on average. One reference was measured in supercritical CO₂, and one is our slope through two measured rates. No barrier of a metal precursor, or on a nitride, was checked. As a rough test of energies, one molecule's ligand exchanges in r²SCAN+rVV10 released this share of a whole cycle's measured heat, which includes the film's condensation: 72% for Al₂O₃. RPBE has no dispersion term, so can put a state that dispersion binds, as it does a large adsorbed molecule, far too high. The methods' agreement is therefore also counted without it."], "members": [{"member": "Si", "note": "Its own record lists a doubt. Its largest rise ends at a product far above its lowest. Its barrier is out of a deeper well, in which a ligand has passed to the surface.", "r²SCAN+rVV10": -0.78, "HSE06-D3(BJ)": -0.86, "rev-vdW-DF2": -0.64, "RPBE": -0.11, "ωB97M-V": -0.85}, {"member": "Ti", "note": "Its own record lists a doubt. ", "r²SCAN+rVV10": -0.97, "HSE06-D3(BJ)": -1.1, "rev-vdW-DF2": -0.64, "RPBE": 0.21, "ωB97M-V": -1.2}, {"member": "Zr", "note": "Its own record lists a doubt. In RPBE another of its products lies lower.", "r²SCAN+rVV10": -1.15, "HSE06-D3(BJ)": -1.18, "rev-vdW-DF2": -0.7, "RPBE": 0.54, "ωB97M-V": -1.39}], "agreement": {"margin": 0.03, "all methods but RPBE": {"on_each_member's_sign": {"agree": 3, "disagree": 0}, "on_each_pair's_order": {"agree": 2, "disagree": 0, "too_close_to_tell": 1}}, "all methods": {"on_each_member's_sign": {"agree": 1, "disagree": 2}, "on_each_pair's_order": {"agree": 0, "disagree": 3}}, "HSE06-D3(BJ) against r²SCAN+rVV10": {"on_each_member's_sign": {"agree": 3, "disagree": 0}, "on_each_pair's_order": {"agree": 3, "disagree": 0}, "mean_difference": -0.08, "mean_absolute_difference_as_percent_of_the_mean_size": 8.3, "mean_absolute_difference_in_changes_between_members_as_percent_of_their_mean_size": 27.0}, "rev-vdW-DF2 against r²SCAN+rVV10": {"on_each_member's_sign": {"agree": 3, "disagree": 0}, "on_each_pair's_order": {"agree": 2, "disagree": 0, "too_close_to_tell": 1}, "mean_difference": 0.307, "mean_absolute_difference_as_percent_of_the_mean_size": 31.7, "mean_absolute_difference_in_changes_between_members_as_percent_of_their_mean_size": 83.8}, "ωB97M-V against r²SCAN+rVV10": {"on_each_member's_sign": {"agree": 3, "disagree": 0}, "on_each_pair's_order": {"agree": 3, "disagree": 0}, "mean_difference": -0.18, "mean_absolute_difference_as_percent_of_the_mean_size": 18.6, "mean_absolute_difference_in_changes_between_members_as_percent_of_their_mean_size": 45.9}, "RPBE against r²SCAN+rVV10": {"on_each_member's_sign": {"agree": 1, "disagree": 2}, "on_each_pair's_order": {"agree": 0, "disagree": 3}, "mean_difference": 1.18, "mean_absolute_difference_as_percent_of_the_mean_size": 122.1, "mean_absolute_difference_in_changes_between_members_as_percent_of_their_mean_size": 275.7}}}]}